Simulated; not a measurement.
{"formula": "Ca2P2Se6", "space_group": "R-3", "property": "band gap", "method": {"name": "HSE06, without phonons or spin–orbit coupling, but for the values that name the coupling", "program": "dft", "known_error": "In our tests on 150 semiconductors to which it gave 1 to 4 eV, HSE06 missed the measured gap by 0.3 eV on average, and was up to about 1 eV too narrow in ionic ones."}, "notes": ["HSE06's band edges were sought on its k-mesh, at points where the ground state's bands lie at or near their edges, and where its own levels pointed to a narrower gap. So a place that symmetry doesn't fix is usually taken from those bands, and is only rough.", "Coordinates of k are in the reciprocal axes of the conventional cell."], "structure": {"cell": {"a": 6.786, "c": 20.154}, "sites": [["Ca", "6c", 0, 0, 0.1834], ["P", "6c", 0, 0, 0.4445], ["Se", "18f", 0.0032, 0.3834, 0.2541]], "relaxed_in": "r²SCAN+rVV10", "starting_structure": "a guess, made by putting other elements into another crystal's structure, and relaxing or resizing it with learned potentials"}, "values": {"band_gap_eV": 3.25, "gap_type": "indirect, but nearly direct", "valence_top_at": "near k = (0.2, 0.4, 1)", "conduction_bottom_at": "near k = (0.33, 0.31, 0.46)", "least_direct_gap_eV": 3.28, "least_direct_gap_at": "near k = (0.32, 0.33, 0.52)", "band_gap_with_spin_orbit_eV": 3.23}, "ground_state": {"method": "r²SCAN+rVV10", "program": "dft", "energy_above_hull_meV_per_atom": 47, "band_gap_eV": 2.64, "magnetic_order": "none"}, "notes_on_the_results": {"notes": ["At their nearest, the two edges' k-points lie 0.21 Å⁻¹ apart.", "The gap with spin–orbit coupling is HSE06's, less the 0.02 eV that the coupling takes from the gap in r²SCAN on this structure.", "The remaining notes are on the crystal's structure and ground state.", "The crystal lies 47 meV per atom above another structure of this formula, a measured one (COD 1536182) in space group P2_1/c."]}, "run_times": {"this_property": ["HSE06 single point with band energies (10 atoms, 50 k-points, bands at 4 k-points): 16 s on 16 vCPUs (AMD EPYC).", "r²SCAN single point, 2 runs (10 atoms): 7 s (50 k-points) and 15 s (196 k-points) on 4 vCPUs (AMD EPYC).", "r²SCAN single point with band energies, 4 runs (10 atoms, 50 k-points): from 13 s to 16 s (both of those: bands at 38 k-points) on 4 vCPUs (AMD EPYC), summing to 57 s.", "r²SCAN+SOC single point with band energies (10 atoms, 50 k-points, with a search for the band edges over many further k-points): 10 s on 16 vCPUs (AMD EPYC).", "Together these used 12 vCPU-minutes.", "Of these, the runs added for a study of the band edges with spin–orbit coupling (methods run: r²SCAN, r²SCAN+SOC) used 7.9 vCPU-minutes.", "A calculation may also rest on runs that weren't added for it."]}}